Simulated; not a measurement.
{"formula": "MnFeSi", "space_group": "P-62m", "property": "surface energy and work function", "of": {"face": "(1 1 -2 0)", "terminations": ["Fe, with 2 Mn at 0.47 Å beneath it as cut", "2 Fe, with 3 Si at 0.86 Å beneath it as cut"]}, "method": {"name": "r²SCAN on a slab", "program": "dft", "known_error": "In our r²SCAN tests on four faces of Fe and Ni, work functions were 0.25 to 1.0 eV too low, and Fe's mean surface energy matched measurement; other magnets' are untested."}, "notes": ["The slab was started in the crystal's magnetic order, and no other was tried at the face.", "The surface stress is rough: in our test on one face of a metal, it went from 0.8 to 1.9 N/m with the mesh and the thickness.", "The moments are sizes, for each element's outermost atoms, however deep those lie. Each is within a sphere whose radius is about 0.4 of its atom's shortest bond, so a change in that bond at the face changes the value by that alone.", "The cut breaks 29.4 Mn–Fe (2.67 to 2.69 Å), 14.7 Mn–Si (2.50 Å) and 11.8 Fe–Si (2.37 Å) bonds per nm², for the two new faces together.", "The slab's two sides differ, so its energy and stress are their means, and any pair of numbers is in the order of the terminations.", "The slab is bare and stoichiometric. A learned potential (PET-OMat) chose its cut and starting positions, from which r²SCAN relaxed it, with its middle held. A reconstruction may have been missed, and no other thickness was tried.", "The remaining notes are on the crystal's structure and ground state.", "r²SCAN puts the magnetic metals Cr, Fe and Co too low in energy beside many of their compounds, so one that has been made can seem unstable, most of all where that element is among its competing phases.", "r²SCAN can give a metal moments that are too large, or that the real one lacks, and can choose the wrong order.", "r²SCAN's large moments on Mn made several metals' volumes over 5% too large in our tests."], "caution": "The crystal's structure or ground state is in some doubt; see the notes after the results.", "values": {"mean_surface_energy_J_per_m2": 2.25, "work_function_eV": [4.08, 4.07], "mean_tensile_surface_stress_averaged_over_directions_N_per_m": 0.8, "outer_atoms_move_out_from_slab_middle_A": [{"Fe": 0.04}, {"Fe": -0.07}], "moment_within_spheres_of_topmost_atoms_μB": [{"Fe": 2.72, "Mn": 3.54}, {"Fe": 2.42, "Mn": 2.98}], "their_moment_within_spheres_in_the_crystal_μB": [{"Fe": 2.02, "Mn": 3.16}, {"Fe": 2.02, "Mn": 3.16}]}, "structure": {"cell": {"a": 6.389, "c": 3.075}, "sites": [["Mn", "3f", 0.3907, 0, 0], ["Fe", "3g", 0.7318, 0, 0.5], ["Si", "1a", 0, 0, 0], ["Si", "2d", "1/3", "2/3", 0.5]], "relaxed_in": "r²SCAN", "starting_structure": "a calculated one from the Open Quantum Materials Database", "slab": {"atoms": 36, "thickness_A": 12.8, "surface_cell": {"a": 3.07, "b": 11.07, "gamma": 90.0}}}, "ground_state": {"method": "r²SCAN", "program": "dft", "energy_above_hull_meV_per_atom": 12, "magnetic_order": "ferromagnetic"}, "notes_on_the_results": {"notes": ["The remaining notes are on the crystal's structure and ground state.", "The crystal lies 12 meV per atom above another structure of this formula, one built by analogy with a form of MnNiSi, in space group Pnma."]}, "run_times": {"this_property": ["The learned potential PET-OMat, first guess at the structure, which DFT may not use (9 atoms): 12 s on 4 vCPUs (Intel Xeon).", "The learned potential PET-OMat, screening and relaxations of candidate slabs, 3 runs (at most 96 atoms): from 36 s (1 face) to 2.9 min (10 faces) on 16 vCPUs, summing to 5.2 min.", "r²SCAN relaxation in a fixed cell, 3 runs (spin-polarised, cell with vacuum, 5 steps): from 57 s (18 atoms, 72 k-points) to 4.4 min (45 atoms, 36 k-points) on 16 vCPUs (AMD EPYC), summing to 7.2 min.", "r²SCAN single point, 6 runs (spin-polarised): from 55 s (9 atoms, 1,944 k-points) to 2.5 min (45 atoms, 64 k-points, cell with vacuum) on 16 vCPUs (AMD EPYC), summing to 9.3 min.", "Together these used 5.8 vCPU-hours.", "These runs were for 3 cuts of its faces together."]}}